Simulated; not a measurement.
{"formula": "Na3Mn2TiS6", "space_group": "C2/m", "property": "band gap", "method": {"name": "HSE06, without phonons or spin–orbit coupling", "program": "The DFT code, with its own PAW data", "known_error": "In our tests on 44 magnetic insulators of 3d metals, HSE06 missed the measured gap, mostly an edge of absorption, by 0.7 eV on average, and was usually too wide."}, "notes": ["HSE06 can hold up moments and open a false gap in a compound that is really a metal, as many with one d electron or a mixed valence are.", "The remaining notes are on the crystal's structure and ground state.", "Without a U, r²SCAN can turn an insulating sulfide or selenide with moments into a metal, as r²SCAN did GaV₄S₈ in our tests, though most such metals had no gap in HSE06 either.", "r²SCAN can give a metal moments that are too large, or that the real one lacks, and can choose the wrong order."], "caution": "The crystal's structure or ground state is in some doubt; see the notes after the results.", "structure": {"cell": {"a": 6.415, "b": 10.743, "c": 6.886, "beta": 108.8}, "sites": [["Na", "2a", 0, 0, 0], ["Na", "4g", 0, 0.3318, 0], ["Mn", "4h", 0, 0.1665, 0.5], ["Ti", "2d", 0, 0.5, 0.5], ["S", "4i", 0.2389, 0, 0.7041], ["S", "8j", 0.2245, 0.3366, 0.711]], "relaxed_in": "r²SCAN", "starting_structure": "a calculated one from the Alexandria database"}, "values": {"band_gap_eV": 0.1, "gap_type": null, "least_direct_gap_eV": null}, "ground_state": {"method": "r²SCAN", "program": "dft", "energy_above_hull_meV_per_atom": 11, "band_gap_eV": 0.0, "magnetic_order": "antiferromagnetic"}, "notes_on_the_results": {"notes": ["The band edges were sought over the whole zone, but the least direct gap wasn't.", "HSE06's state is the lowest that the DFT code found in a search among other orbitals, spin states and valences, in the ground state's cell and magnetic order.", "It lies 0.3 meV per atom below the state that HSE06 reaches without a search, which has no gap.", "So the result hangs on a very small difference in energy.", "Atoms of Mn whose moments are alike in size in r²SCAN, at about 4.01 μB, have from 4.19 to 4.37 μB in it.", "Its electrons have less symmetry than the structure, which wasn't relaxed in that state.", "A distortion would probably widen the gap.", "The search can miss a lower state, and doesn't try orders of the charges or orbitals that need a larger cell.", "The gap is from a k-mesh of 36 points, and changes by under 1% on one of 96.", "The remaining notes are on the crystal's structure and ground state.", "In its magnetic order, a distortion strains the crystal by up to 0.6% and shifts atoms by up to 0.02 Å, which is averaged out in the structure that is given."]}, "run_times": {"this_property": ["HSE06 single point (24 atoms, 36 k-points, spin-polarised): 25 s on 16 vCPUs (Intel Xeon).", "HSE06 search for a lower state of the electrons (24 atoms, 36 k-points, spin-polarised): 14 min on 16 vCPUs (Intel Xeon).", "HSE06 single point with a search for the band edges (24 atoms, 36 k-points, spin-polarised): 89 s on 16 vCPUs (Intel Xeon).", "HSE06 single point with a search for the band edges, on a denser k-mesh (24 atoms, 96 k-points, spin-polarised): 6.2 min on 16 vCPUs (Intel Xeon).", "Together these used 5.8 vCPU-hours."]}}